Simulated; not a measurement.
{"formula": "CaZrGeO5", "space_group": "P-1", "property": "point defect", "of": {"defect": "Tm on Ca's site"}, "method": {"name": "HSE06 supercell at one k-point, with the atoms held where r²SCAN left them after a search in PBEsol, and corrected for its size, with the 4f electrons of Tm held in the core, as many as Tm³⁺ has", "program": "VASP 6.6.1, with our DFT code for the band gap and the permittivities, and pydefect 0.10.1 for the correction", "known_error": "This sort of defect wasn't checked systematically, but donors' levels deeper than 0.1 eV were 0.3 eV from measured ones on average, and anion vacancies' 0.5 eV; any level at which the 4f shell of Tm gains or loses an electron is missing, and so is any charge that needs one."}, "notes": ["Charges from +1 to −1 were calculated, in a supercell of 80 atoms whose images lie 10.5 Å apart. There, at one mean-value k-point, away from Γ, VASP relaxed eleven defect structures with PBEsol, and then, with r²SCAN, the best at each charge that the defect held. A relaxation stops, often at its first step in the second functional, once it is predicted to gain under 4 meV more in the first or 8 meV in the second, and that gain is counted. One that runs out of steps may have up to 50 meV left. The size correction (after Kumagai and Oba) uses a static permittivity of 13 to 20 by axis.", "The 4f electrons of Tm are held in the core, so any band edge, level or trapping that they would bring is left out.", "This Tm has its usual valence at a charge of +1, so at −1 the last electrons may be trapped on the host's atoms beside it. Only the nearest neighbours are listed, so longer bonds may be left out.", "The remaining notes are on the crystal's structure and ground state.", "The gap in r²SCAN is typically 20 to 30% too narrow, by our tests."], "caution": "Some of these results are doubtful; see the notes after them.", "values": {"host_band_gap_eV": 5.67, "stable_charges": null, "transition_levels": [{"charges": "+1/-1", "above_valence_band_eV": null, "below_conduction_band_eV": null}]}, "structure": {"cell": {"a": 5.579, "b": 5.79, "c": 7.469, "alpha": 104.42, "beta": 101.78, "gamma": 107.29}, "sites": [["Ca", "2i", 0.3462, 0.6811, 0.2052], ["Zr", "1a", 0, 0, 0], ["Zr", "1b", 0, 0, 0.5], ["Ge", "2i", 0.3148, 0.6747, 0.7508], ["O", "2i", 0.0734, 0.6627, 0.8728], ["O", "2i", 0.1028, 0.9303, 0.2509], ["O", "2i", 0.2829, 0.3748, 0.6045], ["O", "2i", 0.3112, 0.891, 0.6251], ["O", "2i", 0.3975, 0.2459, 0.0567]], "relaxed_in": "r²SCAN", "starting_structure": "a calculated one from the Materials Project"}, "ground_state": {"method": "r²SCAN", "program": "our DFT code", "energy_above_hull_meV_per_atom": 10, "magnetic_order": "none"}, "notes_on_the_results": {"notes": ["VASP then ran HSE06 on four of the defect's structures and on the perfect cell, with the atoms held. Those are the states that were stable in r²SCAN or might become so, and the hybrid hasn't tested any other charge. The valence-band top is the perfect cell's highest level, moved by r²SCAN's step from its k-point to the true top, and the gap of 5.7 eV is HSE06's by our DFT code.", "As the Fermi level rises through the gap, the defect's charge seems to go from +1 to −1. (+1/−1) isn't settled: at a charge of 0, the study in r²SCAN, with self-interaction taken out, traps its electron, and the hybrid binds it less than that study does, and by under 0.6 eV if at all, on a structure from that study. Whatever that state's energy, the charges +1 and −1 cross 4.87 eV above the valence-band top and 0.80 eV below the conduction-band bottom, so the donor level is at least that deep. The charge of −1 may not be stable at all, since the state at a charge of 0 may lie lower.", "Counting from the valence-band top, the study from r²SCAN's energies, in the same gap, has (+1/−1) at 4.74 eV.", "At a charge of +1, it has 7 O at 2.18 to 2.48 Å, where Ca had 7 O at 2.27 to 2.69 Å. At a charge of −1, it has 7 O at 2.04 to 2.49 Å, where Ca had 7 O at 2.27 to 2.69 Å, and one O atom has moved 0.9 Å off its site.", "These further numbers aren't settled. A state at a charge of 0 isn't counted, since a carrier is bound less than in r²SCAN with its self-interaction taken out. If it is counted, then by HSE06's own states, at +1, 0 and −1, the metastable (+1/0) lies 0.29 eV below the conduction-band bottom.", "HSE06 often makes so wide a gap too narrow, by a few tenths of an eV or, in the widest, by over 2 eV, so levels may lie further from one edge or both than is given, and one just inside the true gap may be missed."]}, "run_times": {"this_property": ["Our DFT code, r²SCAN single point (16 atoms, 48 k-points): 13 s on 4 vCPUs (AMD EPYC).", "Our DFT code, HSE06 single point with band energies (16 atoms, 36 k-points, bands at 2 k-points): 76 s on 16 vCPUs (AMD EPYC).", "Our DFT code, r²SCAN single point with band energies (16 atoms, 120 k-points, bands at 4 k-points): 9 s on 16 vCPUs (AMD EPYC).", "Our DFT code, r²SCAN DFPT Γ-point phonons, permittivity and Born charges with their ground state (16 atoms, 48 k-points, further k-points of its own for the field's response): 41 s on 16 vCPUs (AMD EPYC).", "pydefect, finite-size charge corrections, 19 runs: 2 to 4 s each on 4 vCPUs (AMD EPYC), summing to 56 s.", "Its runs, timed or not, include those on the perfect crystal, and the semilocal search for the defect's structures."]}}